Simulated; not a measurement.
{"conductor": "WSi2 (C11b)", "boundary": "(1 1 10)[1-10] symmetric tilt boundary", "disorientation_deg": 38, "series": ["The resistance of grain boundaries in WSi2 (C11b): symmetric tilt about [1-10]", "The resistance of the (1 1 10)[1-10] symmetric tilt boundary in C11b conductors"], "method": "Landauer transmission at zero bias between two semi-infinite perfect crystals, from plane-wave PAW DFT in our DFT code, in r²SCAN, PBEsol, LAK (the meta-GGA of Lebeda, Aschebrock and Kümmel) and PBEsol+SOC (with spin–orbit coupling), all on one structure. The junction's potential comes from a slab of 276 atoms, with about 25 Å or more of each crystal, k-points that span 57 Å or more, Fermi–Dirac occupations at 300 K and no search for lower electronic states. Each crystal's potential comes from a bulk run of its own. The plane waves fade out smoothly around 330 eV in r²SCAN, 330 eV in PBEsol, 570 eV in LAK and 330 eV in PBEsol+SOC. The conductance per area, G, is averaged over the electrons' energies at 300 K, with the atoms at rest, and is summed over 617 inequivalent k-points in r²SCAN, which the program refined. With G₁ and G₂ the perfect crystals' ballistic conductances, the specific resistance is 1/G − (1/G₁ + 1/G₂)/2, a formula that takes the arriving electrons' directions to be randomised. 1 fΩ m² is 10⁻¹⁵ Ω m². In r²SCAN, PBEsol, LAK and PBEsol+SOC we left out the program's second self-consistent run, at 300 K and on refined k-points.", "structure_found_by": "The clean boundary is flat, ordered and at 0 K. 1,295 trials on interatomic potentials, ranked by the learned potential PET-MAD, proposed its forms, at the crystal's own composition. r²SCAN relaxed the best in a periodic bicrystal, whose boundaries are about 12 Å apart, and this is the lowest that ended soundly, or the simplest that ties with it. It was then set between two perfect crystals at r²SCAN's lattice, which were held at the offset of that bicrystal's grains, and r²SCAN relaxed the 18 Å between them again, in a slab with about 7 Å or more of each.", "tests": "On 15 ordered grain boundaries in 11 conductors, 25 Å of each crystal in the slab changed the resistance by at most 0.5%. Relaxing a region about 10 Å thicker around each of those boundaries changed its resistance by at most 2%. As a second code, SIESTA with TBtrans repeated 200 of our smaller ordered boundaries in PBEsol, on the same structures and by the same formula. Of those, 95 had a guest, and 183 were drawn at random. It gave no result on 2 more. Our DFT code's whole resistance differed from SIESTA's by a median 1.3%, and by at most 20%.", "lab_check": "We found no usable measurement of the resistance of a boundary or fault in such a compound. On elemental metals' clean boundaries this method missed its lab check, as in earlier studies, since real polycrystals resisted up to several times as much.", "doubts": ["Some of these results are doubtful; see the notes after them."], "results": {"r²SCAN": {"specific_resistance_fOhm_m2": 8.83, "conductance_per_fOhm_m2": 0.06419, "perfect_crystal's_ballistic_conductance_per_fOhm_m2": 0.148, "percent_of_channels_reflected": 56.7, "program's_estimate_of_the_k_sum's_error_in_the_conductance_percent": 0.9}, "PBEsol": {"specific_resistance_fOhm_m2": 7.75, "conductance_per_fOhm_m2": 0.072, "perfect_crystal's_ballistic_conductance_per_fOhm_m2": 0.163, "percent_of_channels_reflected": 55.8, "program's_estimate_of_the_k_sum's_error_in_the_conductance_percent": 0.9}, "LAK": {"specific_resistance_fOhm_m2": 9.44, "conductance_per_fOhm_m2": 0.0602, "perfect_crystal's_ballistic_conductance_per_fOhm_m2": 0.139, "percent_of_channels_reflected": 56.8, "program's_estimate_of_the_k_sum's_error_in_the_conductance_percent": 0.9}, "PBEsol+SOC": {"specific_resistance_fOhm_m2": 7.64, "conductance_per_fOhm_m2": 0.07184, "perfect_crystal's_ballistic_conductance_per_fOhm_m2": 0.159, "percent_of_channels_reflected": 54.9, "program's_estimate_of_the_k_sum's_error_in_the_conductance_percent": 0.9}}, "range_across_methods_as_percent_of_their_mean": 21.4, "resistivity_that_one_such_boundary_across_a_line_every_10_nm_would_add_uOhm_cm": {"r²SCAN": 88.3, "PBEsol": 77.5, "LAK": 94.4, "PBEsol+SOC": 76.4}, "copper_calculated_likewise": {"boundary": "Σ5 (210)[001] symmetric tilt boundary", "specific_resistance_fOhm_m2": {"r²SCAN": 0.142, "PBEsol": 0.14, "LAK": 0.146}, "this_boundary's_over_that": {"r²SCAN": 62, "PBEsol": 55, "LAK": 65}}, "the_boundary": {"about": "In r²SCAN, for the clean boundary in the periodic bicrystal. A bond joins unlike atoms within 3.27 Å. An atom is disturbed if its neighbours lie, as a root mean square, over a tenth of the shortest bond from their places in either grain.", "lattice_constants_A": [3.212, 3.212, 7.804], "energy_J_m2": 2.403, "excess_volume_A3_per_A2": 0.3, "repeat's_area_A2": 54.5, "the_boundary's_plane_is": "no mirror or glide plane", "disturbed_atoms_per_nm2": 36.7, "net_bonds_missing_per_nm2": 14.7, "shortest_distances_A": {"bicrystal": {"Si–Si": 2.42, "Si–W": 2.34, "W–W": 3.07}, "bulk": {"Si–Si": 2.58, "Si–W": 2.61, "W–W": 3.21}}}, "its_electrons": {"method": "r²SCAN", "percent_reflected_at_0.15_eV_below_the_Fermi_level_at_it_and_0.15_eV_above": [63, 56, 54], "least_and_most_Bader_charge_e": {"between_the_crystals": {"Si": [-0.13, 0.01], "W": [0.01, 0.14]}, "in_the_lower_crystal": {"W": 0.08, "Si": -0.04}}}, "structure": {"repeat_in_the_plane_A": [[4.5419, 0.0, 0.0], [0.0, 12.0064, 0.0]], "lower_crystal": {"fills_the_heights_below_A": 3.1, "vectors_A": [[-4.5419, 0.0, 0.0], [0.0, -12.0064, 0.0], [2.2709, 2.1477, 0.738]], "atoms_A": [["W", 2.635, 1.488, 3.469], ["Si", 2.635, 0.639, 5.94], ["Si", 2.635, -0.199, 8.378]]}, "atoms_between_A": [["Si", 0.365, 8.773, 3.212], ["W", 2.635, 1.493, 3.477], ["Si", 0.361, 6.199, 3.727], ["Si", 2.638, 10.923, 3.947], ["W", 0.362, 3.635, 4.218], ["Si", 2.636, 8.348, 4.466], ["Si", 0.364, 1.066, 4.689], ["W", 2.629, 5.775, 4.954], ["Si", 0.371, 10.494, 5.195], ["Si", 2.633, 3.214, 5.442], ["W", 0.368, 7.922, 5.685], ["Si", 2.636, 0.632, 5.94], ["Si", 0.351, 5.36, 6.179], ["W", 2.648, 10.077, 6.415], ["Si", 0.361, 2.778, 6.687], ["Si", 2.635, 7.498, 6.921], ["W", 0.364, 0.213, 7.144], ["Si", 2.606, 4.948, 7.429], ["Si", 0.392, 9.641, 7.633], ["W", 2.638, 2.368, 7.926], ["Si", 0.342, 7.066, 8.174], ["Si", 2.634, 11.832, 8.402], ["W", 0.313, 4.5, 8.678], ["Si", 2.697, 9.261, 8.85], ["Si", 0.374, 1.915, 9.128], ["W", 2.623, 6.661, 9.367], ["Si", 0.356, 11.361, 9.596], ["Si", 2.558, 4.124, 9.845], ["W", 0.464, 8.809, 10.045], ["Si", 2.666, 1.48, 10.458], ["Si", 0.261, 6.258, 10.737], ["W", 2.581, 10.944, 10.881], ["Si", 0.182, 3.572, 11.075], ["Si", 2.873, 8.462, 11.126], ["W", 0.455, 1.044, 11.552], ["Si", 0.179, 10.556, 12.025], ["Si", 2.092, 4.553, 12.184], ["W", 1.816, 7.047, 12.657], ["Si", 3.94, 2.458, 13.084], ["Si", 2.089, 9.575, 13.134], ["W", 4.232, 4.941, 13.328], ["Si", 2.01, 0.255, 13.472], ["Si", 4.147, 7.483, 13.751], ["W", 1.807, 2.806, 14.164], ["Si", 4.255, 10.127, 14.365], ["Si", 1.915, 5.358, 14.613], ["W", 4.19, 0.658, 14.843], ["Si", 1.897, 7.918, 15.081], ["Si", 4.116, 3.258, 15.359], ["W", 1.958, 10.503, 15.532], ["Si", 4.179, 5.829, 15.807], ["Si", 1.929, 1.063, 16.036], ["W", 4.175, 8.371, 16.283], ["Si", 1.879, 3.638, 16.576], ["Si", 4.206, 10.951, 16.78], ["W", 1.907, 6.216, 17.066], ["Si", 4.178, 1.495, 17.288], ["Si", 1.91, 8.781, 17.522], ["W", 4.165, 4.074, 17.795], ["Si", 1.92, 11.364, 18.03], ["Si", 4.177, 6.635, 18.269], ["W", 1.903, 1.918, 18.524], ["Si", 4.179, 9.217, 18.767], ["Si", 1.899, 4.491, 19.014], ["W", 4.184, 11.778, 19.255], ["Si", 1.907, 7.07, 19.52], ["Si", 4.177, 2.345, 19.743], ["W", 1.909, 9.638, 19.992], ["Si", 4.175, 4.919, 20.263], ["Si", 1.91, 0.196, 20.482], ["W", 4.178, 7.496, 20.733], ["Si", 1.906, 2.77, 20.998]], "upper_crystal": {"fills_the_heights_above_A": 21.109, "vectors_A": [[4.5419, 0.0, 0.0], [0.0, 12.0064, 0.0], [-2.2709, -2.1477, 0.738]], "atoms_A": [["W", 1.907, 10.518, 15.574], ["Si", 1.907, 11.368, 18.045], ["Si", 1.907, 12.205, 20.483]]}}, "notes_on_the_results": {"doubts": ["In r²SCAN, PBEsol, LAK and PBEsol+SOC: a crystal has few channels. ", "In the transmission's longer slab r²SCAN leaves a force of 0.18 eV/Å on a relaxed atom."]}, "run_times": ["r²SCAN relaxation between two leads, in our DFT code (128 atoms): 17 s on one H200.", "r²SCAN transmission in our DFT code (276 atoms): 507 s on one H100.", "PBEsol transmission in our DFT code (276 atoms): 444 s on one H100.", "LAK transmission in our DFT code (276 atoms): 605 s on one H100.", "PBEsol+SOC transmission in our DFT code (276 atoms): 2,766 s on one H100."]}